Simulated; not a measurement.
{"formula": "C7H6FNO", "space_group": "P2_1/c", "property": "electric field gradients and quadrupole couplings", "method": {"name": "r²SCAN+rVV10", "program": "dft", "known_error": "In our tests on 74 crystals, 83 quadrupole couplings of various elements lay typically 10% from the measured ones, and within 25% four times in five, though small ones can be far off."}, "notes": ["The gradients are for atoms at rest. Vzz is the tensor's principal value of largest size. A coupling is the size of eQVzz/h, for the isotope's tabulated quadrupole moment Q (Stone, IAEA, INDC(NDS)-0833, 2021). A site's number counts its element's sites in the structure's order.", "Our tests had no ²H, and no ¹⁴N in a molecule. Where water or a CH₃, NH₃ or NH₄ group turns, a measured coupling is an average, and can be far smaller.", "The remaining notes are on the crystal's structure and ground state.", "In a crystal of molecules, the gap in r²SCAN+rVV10 was typically 35 to 45% narrower than by G₀W₀ in our tests."], "structure": {"cell": {"a": 8.508, "b": 7.655, "c": 9.477, "beta": 91.87}, "sites": [["C", "4e", 0.0941, 0.0742, 0.3443], ["C", "4e", 0.1264, 0.2086, 0.4385], ["C", "4e", 0.1754, 0.5813, 0.8626], ["C", "4e", 0.2343, 0.1931, 0.5502], ["C", "4e", 0.2836, 0.6032, 0.975], ["C", "4e", 0.3116, 0.0349, 0.569], ["C", "4e", 0.3712, 0.7291, 0.4857], ["H", "4e", 0.0078, 0.0905, 0.2589], ["H", "4e", 0.1546, 0.6879, 0.7894], ["H", "4e", 0.258, 0.1967, 0.1194], ["H", "4e", 0.3969, 0.0207, 0.6554], ["H", "4e", 0.4079, 0.7477, 0.7017], ["H", "4e", 0.4945, 0.5677, 0.6168], ["O", "4e", 0.3904, 0.6399, 0.3769], ["N", "4e", 0.4289, 0.6798, 0.6116], ["F", "4e", 0.0491, 0.1391, 0.921]], "relaxed_in": "r²SCAN+rVV10", "starting_structure": "a measured one from the Crystallography Open Database"}, "values": {"sites": {"C1": {"Vzz_1e21_V_per_m2": 2.3, "asymmetry": 0.22}, "C2": {"Vzz_1e21_V_per_m2": -4.57, "asymmetry": 0.68}, "C3": {"Vzz_1e21_V_per_m2": 3.27, "asymmetry": 0.03}, "C4": {"Vzz_1e21_V_per_m2": 2.28, "asymmetry": 0.2}, "C5": {"Vzz_1e21_V_per_m2": 1.91, "asymmetry": 0.58}, "C6": {"Vzz_1e21_V_per_m2": 3.12, "asymmetry": 0.04}, "C7": {"Vzz_1e21_V_per_m2": 3.67, "asymmetry": 0.34}, "H1": {"Vzz_1e21_V_per_m2": 2.9, "asymmetry": 0.07, "isotope": "2H", "quadrupole_coupling_size_MHz": 0.2, "highest_NQR_line_MHz": 0.153}, "H2": {"Vzz_1e21_V_per_m2": 2.91, "asymmetry": 0.03, "isotope": "2H", "quadrupole_coupling_size_MHz": 0.201, "highest_NQR_line_MHz": 0.153}, "H3": {"Vzz_1e21_V_per_m2": 2.87, "asymmetry": 0.07, "isotope": "2H", "quadrupole_coupling_size_MHz": 0.198, "highest_NQR_line_MHz": 0.152}, "H4": {"Vzz_1e21_V_per_m2": 2.9, "asymmetry": 0.08, "isotope": "2H", "quadrupole_coupling_size_MHz": 0.2, "highest_NQR_line_MHz": 0.154}, "H5": {"Vzz_1e21_V_per_m2": 3.04, "asymmetry": 0.18, "isotope": "2H", "quadrupole_coupling_size_MHz": 0.21, "highest_NQR_line_MHz": 0.167}, "H6": {"Vzz_1e21_V_per_m2": 2.94, "asymmetry": 0.19, "isotope": "2H", "quadrupole_coupling_size_MHz": 0.203, "highest_NQR_line_MHz": 0.162}, "O": {"Vzz_1e21_V_per_m2": -13.1, "asymmetry": 0.61, "isotope": "17O", "quadrupole_coupling_size_MHz": 8.13, "highest_NQR_line_MHz": 2.29}, "N": {"Vzz_1e21_V_per_m2": -5.79, "asymmetry": 0.37, "Vzz_axis": "at 89° to the line to its nearest atom, an H", "isotope": "14N", "quadrupole_coupling_size_MHz": 2.86, "highest_NQR_line_MHz": 2.41}, "F": {"Vzz_1e21_V_per_m2": 27.2, "asymmetry": 0.2}}}, "ground_state": {"method": "r²SCAN+rVV10", "program": "dft", "energy_above_hull_meV_per_atom": 235, "magnetic_order": "none"}, "notes_on_the_results": {"notes": ["By Löwdin's projections, N's p orbital along the axis of Vzz holds 1.62 electrons, and the two across it 1.30 each on average. These counts move charge from anions to cations, so they compare only between sites with like neighbours, and to about 0.03 electron. In our tests such counts followed large changes of a gradient, but not always those of about 10%.", "The remaining notes are on the crystal's structure and ground state.", "Its volume ends 5% smaller than in the measured structure from which it began. The calculation leaves out thermal and zero-point expansion."]}, "run_times": {"this_property": ["r²SCAN+rVV10 single point with electric field gradients (64 atoms, 72 k-points): 22 s on 16 vCPUs (Intel Xeon).", "r²SCAN+rVV10 single point (64 atoms, 72 k-points): 42 s on 16 vCPUs (Intel Xeon).", "Together these used 17 vCPU-minutes."]}}